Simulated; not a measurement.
{"formula": "PbZrO3", "space_group": "Pm-3m", "property": "dielectric response", "method": {"name": "r²SCAN perturbation theory, at 0 K", "program": "dft"}, "notes": ["The indices and the reflectance, at normal incidence, hold well below the gap and above the vibrations, and the polarisability is by Clausius and Mossotti's relation.", "Tensors have x along a and y in the plane of a and b, and a Born tensor is that of the atom at its site's listed position, with a row for each direction of the field.", "The listed frequencies are harmonic, at Γ and transverse, with each degenerate set given once, and a negative one is imaginary. Stability away from Γ wasn't calculated.", "The remaining notes are on the crystal's structure and ground state.", "The gap in r²SCAN is typically 20 to 30% too narrow, by our tests.", "With spin–orbit coupling a gap in r²SCAN is usually too narrow, so it needn't be nearer the real one than the gap without."], "caution": "Some of these results are doubtful; see the notes after them.", "structure": {"cell": {"a": 4.16}, "sites": [["Pb", "1a", 0, 0, 0], ["Zr", "1b", 0.5, 0.5, 0.5], ["O", "3c", 0, 0.5, 0.5]], "relaxed_in": "r²SCAN", "starting_structure": "a calculated one from the Materials Project"}, "values": {"static_permittivity": null, "electronic_permittivity": 6.17, "ionic_permittivity": null, "refractive_index": 2.48, "principal_refractive_indices": [2.485, 2.485, 2.485], "birefringence": 0.0, "reflectance_below_the_gap": 0.182, "electronic_polarisability_Å3_per_formula_unit": 10.9, "static_permittivity_tensor": null, "electronic_permittivity_tensor": [[6.17, 0, 0], [0, 6.17, 0], [0, 0, 6.17]], "born_charges_e": [{"site": "Pb", "mean": 3.87}, {"site": "Zr", "mean": 5.86}, {"site": "O", "mean": -3.24, "tensor": [[-4.79, 0, 0], [0, -2.47, 0], [0, 0, -2.47]]}], "infrared_active_frequencies_cm-1": [-135, 168, 546], "permittivity_that_each_adds": null, "other_optical_frequencies_cm-1": [104], "highest_polar_longitudinal_frequency_cm-1": 690}, "measured": ["Measured on PbZrO3 (Pbam): electronic permittivity 4.8.", "Measured on PbZrO3 (Pbam): refractive index 2.18 (at 589 nm, middle principal value).", "Measured on PbZrO3 (Pbam): refractive index 2.2 (at 589 nm, greatest principal value).", "Measured on PbZrO3 (Pbam): refractive index 2.16 (at 589 nm, least principal value)."], "ground_state": {"method": "r²SCAN", "program": "dft", "energy_above_hull_meV_per_atom": 92, "magnetic_order": "none"}, "notes_on_the_results": {"notes": ["The static permittivity is too unsure to count as a result. A vibration at Γ is imaginary, at 135i cm⁻¹, so in r²SCAN the crystal would distort, unless zero-point motion or heat holds it. The ions' response holds only at a minimum. Moving the atoms along the vibration at 135i cm⁻¹ would lower the space group to P4mm, R3m or Amm2, or further, depending on how its components are combined. From the electrons and the real vibrations alone, the static permittivity would be 23.3.", "The lowest optical vibration's kinetic energy is 69% O and 27% Pb, and the highest one's 96% O.", "The structure's symmetry forbids piezoelectricity.", "The remaining notes are on the crystal's structure and ground state.", "Another structure of this formula, a measured one (COD 2003071) in space group Pbam, lies 58 meV per atom below the crystal."], "on_the_method": {"known_error": "In our tests of r²SCAN on salts of Pb or Bi, without spin–orbit coupling, no electronic permittivity under 10 was compared with a measurement."}}, "run_times": {"this_property": ["r²SCAN DFPT Γ-point phonons, permittivity and Born charges with their ground state (5 atoms, 256 k-points, 256-point k-mesh for the field's response in a reduced basis): 59 s on 4 vCPUs (AMD EPYC)."]}}